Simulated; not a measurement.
{"formula": "Sr2InAlO5", "space_group": "Cmc2_1", "property": "band gap under pressure", "method": {"name": "r²SCAN, from cells of slightly less and more volume with the shape and atoms relaxed, at 0 K", "program": "dft", "known_error": "In our tests of r²SCAN on nine mostly stiff crystals without moments, the gap's dE/d ln V was on average 1.0 eV from the measured one and its dE/dP 7 meV per GPa, though a soft crystal's error per GPa can be many times that."}, "notes": ["The remaining notes are on the crystal's structure and ground state.", "The gap in r²SCAN is typically 20 to 30% too narrow, by our tests."], "structure": {"cell": {"a": 3.3, "b": 14.096, "c": 10.668}, "sites": [["Sr", "4a", 0, 0.1026, 0], ["Sr", "4a", 0, 0.137, 0.3526], ["In", "4a", 0, 0.2121, 0.6424], ["Al", "4a", 0, 0.4506, 0.2368], ["O", "4a", 0, 0.043, 0.6626], ["O", "4a", 0, 0.287, 0.0092], ["O", "4a", 0, 0.3243, 0.2738], ["O", "4a", 0, 0.3596, 0.6702], ["O", "4a", 0, 0.4971, 0.8843]], "relaxed_in": "r²SCAN", "starting_structure": "a calculated one from the Alexandria database"}, "values": {"gap_slope_with_pressure_meV_per_GPa": 52.0, "gap_slope_with_log_volume_eV": -4.01, "least_direct_gap_slope_with_log_volume_eV": -4.01, "hydrostatic_bulk_modulus_GPa": 77.1}, "ground_state": {"method": "r²SCAN", "program": "dft", "energy_above_hull_meV_per_atom": 66, "band_gap_eV": 3.46, "magnetic_order": "none"}, "notes_on_the_results": {"notes": ["With 2% less and more volume (steps of 0.02 in ln V), and the shape and atoms relaxed, the pressure changes by +1.60 and −1.49 GPa, which is a bulk modulus of 77.1 GPa. Each 1% of volume changes a by 0.13%, b by 0.37% and c by 0.49%.", "The r²SCAN gap changes by +83 meV when squeezed and by −78 meV when stretched, so dE/d ln V is −4.01 eV and dE/dP is 52.0 meV per GPa.", "The gap stays direct, so the least direct gap has nearly the same slope."]}, "run_times": {"this_property": ["r²SCAN relaxation in a fixed cell, 8 runs (18 atoms, 180 k-points): from 15 s (2 steps) to 38 s (6 steps) on 16 vCPUs, summing to 3.5 min.", "r²SCAN single point with band energies, 3 runs (18 atoms, 81 k-points): from 14 s (bands at 28 k-points) to 19 s (bands at 26 k-points) on 4 vCPUs (AMD EPYC), summing to 49 s.", "Together these used 58 vCPU-minutes."]}}